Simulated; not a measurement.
{"formula": "Sc2W3O12", "space_group": "Pbcn", "property": "point defect", "of": {"defect": "interstitial H"}, "method": {"name": "DD-RSH-CAM supercell at one k-point, with the atoms held where r²SCAN left them after a search in PBEsol, and corrected for its size", "program": "VASP 6.6.1, with our DFT code for the band gap and the permittivities, and pydefect 0.10.1 for the correction", "known_error": "Hydrogen's levels were 0.13 eV from measured ones on average in eight semiconductors, though in wide gaps it came out deep where a shallow state is also seen."}, "notes": ["Charges from +1 to −1 were calculated, in a supercell of 68 atoms whose images lie 9.6 Å apart. There, at one mean-value k-point, away from Γ, VASP relaxed eleven defect structures with PBEsol, and then, with r²SCAN, the best at each charge that the defect held. A relaxation stops, often at its first step in the second functional, once it is predicted to gain under 4 meV more in the first or 8 meV in the second, and that gain is counted. One that runs out of steps may have up to 50 meV left. The size correction (after Kumagai and Oba) uses a static permittivity of 7.2 to 7.7 by axis.", "VASP then ran DD-RSH-CAM on three of the defect's structures and on the perfect cell, with the atoms held. Those are the states that were stable in r²SCAN or might become so, and the hybrid hasn't tested any other charge. The valence-band top is the perfect cell's highest level, moved by r²SCAN's step from its k-point to the true top, and the gap of 8.3 eV is DD-RSH-CAM's by our DFT code. These values leave out spin–orbit coupling, which hardly changes the ground state's gap. DD-RSH-CAM's share of exact exchange falls from 100% at short range to 33% at long range, which is the inverse of the crystal's electronic permittivity, and is half way between at 0.4 Å. Where a band edge is made of d levels whose shell isn't full, DD-RSH-CAM's gap can be far too wide: by 1 to 3 eV in the monoxides from MnO to NiO (Liu et al., 2020, J. Phys.: Condens. Matter 32, 015502). In our tests it is 0.7 eV too wide in TiO₂, whose shell is empty, and in LiCoO₂, whose cobalt has no moment, it is 6.5 eV where HSE06 gives 4.2.", "Only its likeliest places were calculated, so a lower one may have been missed. Only the nearest neighbours are listed, so longer bonds may be left out.", "The remaining notes are on the crystal's structure and ground state.", "In a wide-gap oxide of Ti, V, Nb, Ta, Mo or W, the gap in r²SCAN is typically 0 to 15% below the measured edge of absorption, by our tests."], "caution": "Some of these results are doubtful; see the notes after them.", "values": {"host_band_gap_eV": 8.26, "stable_charges": [1, 0, -1], "transition_levels": [{"charges": "+1/0", "above_valence_band_eV": 5.8, "below_conduction_band_eV": 2.46}, {"charges": "0/-1", "above_valence_band_eV": 6.63, "below_conduction_band_eV": 1.62}]}, "structure": {"cell": {"a": 13.365, "b": 9.621, "c": 9.718}, "sites": [["Sc", "8d", 0.119, 0.2493, 0.0342], ["W", "4c", 0, 0.9755, 0.25], ["W", "8d", 0.1444, 0.3959, 0.3809], ["O", "8d", 0.0275, 0.3216, 0.4247], ["O", "8d", 0.0604, 0.1301, 0.8742], ["O", "8d", 0.0904, 0.0828, 0.1689], ["O", "8d", 0.1397, 0.4219, 0.9081], ["O", "8d", 0.1692, 0.3634, 0.2044], ["O", "8d", 0.2392, 0.3212, 0.4853]], "relaxed_in": "r²SCAN", "starting_structure": "a measured one from the Crystallography Open Database"}, "ground_state": {"method": "r²SCAN", "program": "our DFT code", "energy_above_hull_meV_per_atom": 0, "magnetic_order": "none"}, "notes_on_the_results": {"notes": ["As the Fermi level rises through the gap, the defect's charge goes from +1 to 0, then −1. (+1/0) lies 5.80 eV above the valence-band top and 2.46 eV below the conduction-band bottom. (0/−1) lies 6.63 eV above the valence-band top and 1.62 eV below the conduction-band bottom.", "Counting from the valence-band top, the study from r²SCAN's energies, in HSE06's gap of 5.7 eV, has (+1/−1) at 4.37 eV. That puts (+1/−1) 1.37 eV below HSE06's conduction-band bottom.", "At a charge of +1, it has 1 O at 0.96 Å. At a charge of 0, with one unpaired electron and 85% of the atoms' spin on one W, it has 1 O at 0.96 Å. At a charge of −1, it has 2 W at 2.06 to 2.11 Å and 4 O at 2.42 to 2.50 Å.", "At a charge of 0, DD-RSH-CAM leaves a force of 0.9 eV/Å, net of any in the perfect cell, on an atom, so that state might gain up to some tenths of an eV by relaxing."]}, "run_times": {"this_property": ["Our DFT code, r²SCAN DFPT permittivity and Born charges with their ground state (68 atoms, 8 k-points, further k-points of its own for the field's response): 2.1 min on 16 vCPUs (AMD EPYC).", "Our DFT code, RPA@r²SCAN dielectric matrix at one q-point with its ground state (68 atoms, 1 k-point, 5,212 empty bands, 100 eV screening cutoff): 11 min on 16 vCPUs (AMD EPYC).", "Our DFT code, DD-RSH-CAM single point (68 atoms, 4 k-points): 5.3 min on 32 vCPUs (AMD EPYC).", "Our DFT code, DD-RSH-CAM's screened stand-in single point with band energies (68 atoms, 4 k-points, bands at 3 k-points): 11 min on 32 vCPUs (AMD EPYC).", "Our DFT code, r²SCAN single point (68 atoms, 8 k-points): 11 s on 16 vCPUs (AMD EPYC).", "Our DFT code, HSE06 single point with band energies (68 atoms, 4 k-points, bands at 3 k-points): 7.9 min on 32 vCPUs (Intel Xeon).", "Our DFT code, r²SCAN single point with band energies (68 atoms, 3×3×3 k-mesh, bands at 4 k-points): 22 s on 16 vCPUs (AMD EPYC).", "Our DFT code, r²SCAN DFPT Γ-point phonons, permittivity and Born charges with their ground state (68 atoms, 8 k-points, further k-points of its own for the field's response): 5.4 min on 16 vCPUs (AMD EPYC).", "pydefect, finite-size charge corrections, 13 runs: 2 to 4 s each on 4 vCPUs, summing to 30 s.", "Its runs, timed or not, include those on the perfect crystal, and the semilocal search for the defect's structures."]}}